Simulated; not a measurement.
{"formula": "K3TlCe3S8", "space_group": "R-3m", "property": "altermagnetism and spin splitting", "method": {"name": "r²SCAN+rVV10", "program": "dft", "known_error": "Its classing of a given order agreed with a second analysis for all 137 antiferromagnets in our tests, so it is as sure as the calculated order and structure."}, "notes": ["The values leave out spin–orbit coupling.", "The remaining notes are on the crystal's structure and ground state.", "r²SCAN leaves the 4f electron of trivalent Ce at the Fermi level, which can make an insulator a metal. A partly filled 4f shell has several states in r²SCAN, and a calculation can end in one that is up to 0.1 eV per atom above the lowest.", "r²SCAN+rVV10 can give a metal moments that are too large, or that the real one lacks, and can choose the wrong order."], "caution": "The crystal's structure or ground state is in some doubt; see the notes after the results.", "values": {"is_altermagnet": false, "largest_spin_moment_within_a_sphere_μB": 0.66}, "structure": {"cell": {"a": 8.192, "c": 22.003}, "sites": [["K", "9d", 0.5, 0, 0.5], ["Tl", "3a", 0, 0, 0], ["Ce", "9e", 0.5, 0, 0], ["S", "6c", 0, 0, 0.264], ["S", "18h", 0.167, 0.833, 0.5986]], "relaxed_in": "r²SCAN+rVV10", "starting_structure": "a calculated one from the Alexandria database"}, "ground_state": {"method": "r²SCAN+rVV10", "program": "dft", "energy_above_hull_meV_per_atom": 71, "magnetic_order": "antiferromagnetic", "kind_of_order_is_decided_in_this_method": false}, "notes_on_the_results": {"notes": ["In the calculated order, spins are opposed in 2/3 of the Ce–Ce pairs at 4.10 Å. The real crystal's pattern can be another.", "It isn't an altermagnet, since a translation takes one spin's atoms to the other's, which makes the two spins' bands the same at every k-point. None of the orders that were searched is one.", "The remaining notes are on the crystal's structure and ground state.", "The magnetic order is undecided, since the states that were compared may fill their orbitals differently.", "The ground state's Fermi level lies about 0.3 eV above a gap of about 0.7 eV, with 4 electrons between them for every 30 atoms."]}}